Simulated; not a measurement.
{"formula": "BaLa2In2Se7", "space_group": "Pbam", "property": "relaxed structure and ground state", "method": {"name": "PBEsol", "program": "VASP 6.6.1", "in_general": "The crystal is relaxed with density functional theory in VASP, a plane-wave PAW code, using PBEsol, a GGA functional, with spin. DFT starts from a learned potential's guess (PET-MAD or PET-OMat) where that lies near the starting structure, and from the starting structure too where the guess goes far. A few collinear magnetic orders are tried wherever a moment survives, and the relaxation keeps the starting symmetry unless such an order lowers it. All this is at 0 K, for perfectly ordered crystals, without zero-point energy, spin–orbit coupling, a Hubbard U or long-range dispersion forces. VASP gives the energies, forces and stresses, and our own optimiser moves the atoms and the cell, with the stress corrected for the finite cutoff."}, "structure": {"cell": {"a": 12.011, "b": 12.796, "c": 4.181}, "sites": [["Ba", "2a", 0, 0, 0], ["La", "4g", 0.1192, 0.357, 0], ["In", "4h", 0.2127, 0.6221, 0.5], ["Se", "2d", 0, 0.5, 0.5], ["Se", "4g", 0.1391, 0.7215, 0], ["Se", "4h", 0.0776, 0.1944, 0.5], ["Se", "4h", 0.2099, 0.9334, 0.5]], "relaxed_in": "PBEsol", "starting_structure": "a calculated one from the Open Quantum Materials Database", "before_relaxation": {"space_group": "Pbam", "cell": {"a": 12.231, "b": 13.044, "c": 4.237}, "sites": [["Ba", "2a", 0, 0, 0], ["La", "4g", 0.117, 0.3579, 0], ["In", "4h", 0.215, 0.6214, 0.5], ["Se", "2d", 0, 0.5, 0.5], ["Se", "4g", 0.1415, 0.7184, 0], ["Se", "4h", 0.0779, 0.1959, 0.5], ["Se", "4h", 0.2113, 0.9338, 0.5]]}}, "values": {"volume_Å3_per_atom": 26.77, "density_g_per_cm3": 6.19, "formation_energy_eV_per_atom": -1.454, "band_gap_eV": 0.61, "least_direct_gap_eV": 0.61, "magnetic_order": "none"}, "notes_on_the_results": {"notes": ["Relaxed BaLa₂In₂Se₇: space group Pbam, 24 atoms in the primitive cell, 26.77 Å³ per atom, 6.19 g/cm³", "Neighbours: Ba has 10 Se (8 at 3.38 and 2 at 3.94 Å). La has 8 Se at 2.99 to 3.38 Å. In has 5 Se at 2.59 to 2.99 Å. Se1 has 2 In at 2.99 Å and 4 La at 3.13 Å. Se2 has 2 In at 2.60 Å (107° apart), 2 La at 3.26 and 3.38 Å and 1 Ba at 3.94 Å. Se3 and Se4 have 1 In at 2.59 to 2.68 Å, 2 La at 2.99 to 3.09 Å and 2 Ba at 3.38 Å.", "Formation energy: −1.454 eV per atom, from bcc Ba (space group Im-3m), double hcp La (space group P6_3/mmc), tetragonal In (space group I4/mmm) and trigonal Se (space group P3_121).", "Magnetism: no moments survive from a start with parallel spins.", "Band gap (PBEsol): 0.61 eV, direct, at Γ."]}, "run_times": {"this_calculation": ["The learned potential PET-MAD, first guess at the structure, which DFT may not use (24 atoms): 11 s on 4 vCPUs (AMD EPYC).", "VASP, PBEsol single point, 2 runs (24 atoms): 2.4 min (8 k-points, spin-polarised, light settings) and 3.8 min (32 k-points) on 32 vCPUs (AMD EPYC).", "The learned potential PET-OMat, finite-difference Hessian to precondition DFT's relaxation (24 atoms): 14 s on 4 vCPUs (AMD EPYC).", "VASP, PBEsol relaxation (24 atoms, 20 k-points, 4 steps): 8.1 min on 32 vCPUs (Intel Xeon).", "VASP, PBEsol single point with band energies (24 atoms, 32 k-points, bands at 74 k-points): 20 min on 32 vCPUs (AMD EPYC).", "Together these used 18 vCPU-hours."]}}